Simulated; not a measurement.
{"formula": "AgHgI2", "space_group": "P-1", "property": "band gap under pressure", "method": {"name": "r²SCAN+rVV10, from cells of slightly less and more volume with the shape and atoms relaxed, at 0 K", "program": "dft", "known_error": "In our tests of r²SCAN on nine mostly stiff crystals without moments, the gap's dE/d ln V was on average 1.0 eV from the measured one and its dE/dP 7 meV per GPa, though a soft crystal's error per GPa can be many times that."}, "notes": ["Its molecules, chains or layers are only weakly bound to one another, so the modulus, and any slope per GPa, is rough.", "The slopes leave out spin–orbit coupling, which can change them.", "The remaining notes are on the crystal's structure and ground state.", "r²SCAN+rVV10 puts Cu's and Ag's filled d levels too high, so such a compound's gap is typically 1 to 2 eV too narrow, and can close."], "structure": {"cell": {"a": 4.517, "b": 7.688, "c": 8.478, "alpha": 89.62, "beta": 74.83, "gamma": 72.55}, "sites": [["Ag", "2i", 0.1788, 0.1244, 0.0196], ["Hg", "2i", 0.3711, 0.8756, 0.5587], ["I", "2i", 0.0586, 0.6341, 0.6867], ["I", "2i", 0.2799, 0.7745, 0.1649]], "relaxed_in": "r²SCAN+rVV10", "starting_structure": "a calculated one from the Alexandria database"}, "values": {"gap_slope_with_pressure_meV_per_GPa": -119, "gap_slope_with_log_volume_eV": 1.85, "least_direct_gap_slope_with_log_volume_eV": 1.28, "hydrostatic_bulk_modulus_GPa": 15.5}, "ground_state": {"method": "r²SCAN+rVV10", "program": "dft", "energy_above_hull_meV_per_atom": 6, "band_gap_eV": 1.75, "band_gap_with_spin_orbit_eV": 1.7, "magnetic_order": "none"}, "notes_on_the_results": {"notes": ["With 2% less and more volume (steps of 0.02 in ln V), and the shape and atoms relaxed, the pressure changes by +0.34 and −0.29 GPa, which is a bulk modulus of 15.5 GPa. Each 1% of volume changes a by 0.06%, b by 0.66% and c by 0.06%, and the angles too.", "The r²SCAN+rVV10 gap changes by −33 meV when squeezed and by +41 meV when stretched, so dE/d ln V is 1.85 eV and dE/dP is −118.8 meV per GPa.", "The least direct gap changes by −26 meV when squeezed and by +25 meV when stretched, so its dE/d ln V is 1.28 eV and its dE/dP is −82.4 meV per GPa."]}, "run_times": {"this_property": ["r²SCAN+rVV10 relaxation in a fixed cell, 11 runs (8 atoms, 168 k-points): from 12 s to 73 s (both of those: 3 steps) on 16 vCPUs, summing to 5.9 min.", "r²SCAN+rVV10 single point with band energies, 3 runs (8 atoms, 40 k-points): from 10 s (bands at 66 k-points) to 16 s (bands at 89 k-points) on 16 vCPUs (Intel Xeon), summing to 39 s.", "Together these used 1.8 vCPU-hours."]}}